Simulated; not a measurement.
{"formula": "V3AlC2", "space_group": "P6_3/mmc", "property": "electron–phonon coupling and superconductivity", "method": {"name": "Harmonic phonons and their coupling to the electrons by linear response in r²SCAN, without spin–orbit coupling, and then the isotropic Eliashberg equations, with an assumed μ* of 0.13, the conventional value (arXiv:cond-mat/9604124), which we take at the phonons' root mean square energy", "program": "dft", "known_error": "In our tests on 39 superconductors it gave 0.3 to 5.5 times the measured transition temperature, and typically 1.3 times, on 20 its λ was typically 1.5 times the value inferred from experiment, and a few metals that hardly superconduct, or don't, got transitions of up to 12 K."}, "notes": ["The mesh of phonons stands for a supercell 12 Å wide. The electrons' smearing of 0.4 eV, with which the phonons were calculated, can hide a weak charge-density wave. For the sums over the Fermi surface, the phonons and their coupling were interpolated onto a much denser mesh.", "A transition temperature of zero means that none was found down to 0.1 K."], "values": {"electron_phonon_coupling_lambda": 0.27, "lambda_by_the_element_that_moves": {"V": 0.14, "Al": 0.04, "C": 0.08}, "three_lowest_branches_share_of_lambda_percent": 10, "most_strongly_coupled_share_of_the_zone_that_gives_half_of_lambda_percent": 42, "superconducting_temperature_K": 0.0, "superconducting_temperature_at_other_mu_star_K": {"0.10": 0, "0.16": 0}, "superconducting_temperature_anisotropic_K": 0.0, "sommerfeld_coefficient_with_phonon_enhancement_mJ_per_K2_per_mol_of_formula_units": 8.3, "states_of_both_spins_at_fermi_level_per_eV_per_atom": 0.46, "plasma_energy_eV": 3.4, "root_mean_square_fermi_speed_1e6_m_per_s": 0.33, "coupling_weighted_logarithmic_mean_phonon_energy_meV": 42, "coupling_weighted_root_mean_square_phonon_energy_meV": 52, "lambda_times_mean_square_phonon_energy_meV2": 730, "phonon_energy_below_which_half_of_lambda_lies_meV": 36, "highest_phonon_energy_meV": 92}, "structure": {"cell": {"a": 2.905, "c": 17.859}, "sites": [["V", "2a", 0, 0, 0], ["V", "4f", "1/3", "2/3", 0.129], ["Al", "2b", 0, 0, 0.25], ["C", "4f", "1/3", "2/3", 0.5692]], "relaxed_in": "r²SCAN", "starting_structure": "a calculated one from the Open Quantum Materials Database"}, "ground_state": {"method": "r²SCAN", "program": "dft", "energy_above_hull_meV_per_atom": 4, "magnetic_order": "none"}, "notes_on_the_results": {"notes": ["With an eighth of the points on the mesh for the Fermi surface, λ comes out within 1%. The density of states on the mesh for the Fermi surface is 4% below the converged one, so λ is probably about as much too low. The figure that is given for the states at the Fermi level is the converged one, and not the mesh's. The phonons' own mesh wasn't refined. At q = (0, 0, 0.5) and q = (0.5, 0, 0.5) in the reciprocal axes of the cell that is given, where a distortion would double the primitive cell, the phonons are merely interpolated, so an instability there could be missed."]}, "run_times": {"this_property": ["r²SCAN single point, 2 runs (12 atoms): 5 s (128 k-points) and 7 s (867 k-points) on 4 vCPUs (Intel Xeon 6975P-C).", "r²SCAN relaxation, 2 runs (12 atoms): 16 s (867 k-points, 4 steps) and 24 s (507 k-points, 7 steps) on 4 vCPUs.", "r²SCAN DFPT electron–phonon coupling with its ground state, Boltzmann resistivity and Eliashberg equations (12 atoms, 432 k-points, 16-point q-mesh, 8,192-point fine k- and q-mesh): 18 min on 60 vCPUs (AMD EPYC).", "Together these used 18 vCPU-hours."]}}